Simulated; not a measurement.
{"series": "Splitting the dimer of M(SiH3)3, in the gas", "what_changes": "the central atom, M", "about": "These values are gathered from the members' own records, and the series may have further members that aren't given here. A pair of members is compared in the methods that have both. The methods disagree on it if two put it in opposite orders, each by more than any stated margin, and it's otherwise too close to tell if one is within that margin. Signs are counted likewise. A percentage is null where the mean size is within the margin. Agreement between methods doesn't show that they're right.", "quantities": [{"quantity": "the reaction's enthalpy at 298 K, in kJ/mol", "methods_and_checks": ["Single points, in Gaussian bases, on PBE0-D3(BJ) structures, with shared vibrational and spin–orbit terms. CCSD(T) is in a triple-zeta basis, with MP2's correction to quadruple zeta. A member may never have been made. The check that follows covers only the members that are marked as within it. On 20 measured enthalpies of splitting dimers (halides of Li, Na, K, Al, Ga, In, Sn and Fe, and Al2Me6), ωB97M-V is off by a mean of 5 kJ/mol (3.1%), and passes the marks that were set beforehand."], "members": [{"member": "Sc(SiH3)3", "note": "The dimer is bridged by 4 SiH3. ωB97M-V's reaction energy is 25 kJ/mol below CCSD(T)'s 382 (both electronic), so the main value is unsure.", "ωB97M-V": 346.0, "PBE0-D3(BJ)": 375.7, "r²SCAN-D4": 370.1, "ωB97M(2)": 372.0, "CCSD(T)": 371.4}, {"member": "Y(SiH3)3", "note": "The dimer is bridged by 4 SiH3.", "ωB97M-V": 359.6, "PBE0-D3(BJ)": 374.3, "r²SCAN-D4": 369.5, "ωB97M(2)": 369.0, "CCSD(T)": 365.2}, {"member": "La(SiH3)3", "note": "The dimer is bridged by 4 SiH3. In PBE0-D3(BJ), [La(SiH3)3]2 has a rearranged form, with 2 Si–Si bonds formed, that is about 8 kJ/mol lower. The values are for the intact form.", "ωB97M-V": 346.1, "PBE0-D3(BJ)": 387.6, "r²SCAN-D4": 359.3, "ωB97M(2)": 357.9, "CCSD(T)": 341.5}, {"member": "B(SiH3)3", "note": "The dimer is bridged by 1 SiH3.", "ωB97M-V": 224.9, "PBE0-D3(BJ)": 255.4, "r²SCAN-D4": 232.5, "ωB97M(2)": 223.4, "CCSD(T)": 210.0}, {"member": "Al(SiH3)3", "note": "The dimer is bridged by 2 SiH3.", "ωB97M-V": 116.5, "PBE0-D3(BJ)": 139.9, "r²SCAN-D4": 132.4, "ωB97M(2)": 106.1, "CCSD(T)": 103.2}, {"member": "Ga(SiH3)3", "note": "The dimer is bridged by 2 SiH3.", "ωB97M-V": 89.6, "PBE0-D3(BJ)": 110.2, "r²SCAN-D4": 109.4, "ωB97M(2)": 91.8, "CCSD(T)": 94.2}, {"member": "In(SiH3)3", "note": "The dimer is bridged by 2 SiH3.", "ωB97M-V": 70.0, "PBE0-D3(BJ)": 82.9, "r²SCAN-D4": 81.0, "ωB97M(2)": 71.2, "CCSD(T)": 71.0}], "agreement": {"margin": 4.0, "all methods": {"on_each_member's_sign": {"agree": 7, "disagree": 0}, "on_each_pair's_order": {"agree": 18, "disagree": 3}}, "PBE0-D3(BJ) against ωB97M-V": {"on_each_member's_sign": {"agree": 7, "disagree": 0}, "on_each_pair's_order": {"agree": 18, "disagree": 1, "too_close_to_tell": 2}, "mean_difference": 24.8, "mean_absolute_difference_as_percent_of_the_mean_size": 11.2, "mean_absolute_difference_in_changes_between_members_as_percent_of_their_mean_size": 7.9}, "r²SCAN-D4 against ωB97M-V": {"on_each_member's_sign": {"agree": 7, "disagree": 0}, "on_each_pair's_order": {"agree": 19, "disagree": 0, "too_close_to_tell": 2}, "mean_difference": 14.5, "mean_absolute_difference_as_percent_of_the_mean_size": 6.5, "mean_absolute_difference_in_changes_between_members_as_percent_of_their_mean_size": 4.6}, "ωB97M(2) against ωB97M-V": {"on_each_member's_sign": {"agree": 7, "disagree": 0}, "on_each_pair's_order": {"agree": 19, "disagree": 0, "too_close_to_tell": 2}, "mean_difference": 5.53, "mean_absolute_difference_as_percent_of_the_mean_size": 4.0, "mean_absolute_difference_in_changes_between_members_as_percent_of_their_mean_size": 8.9}, "CCSD(T) against ωB97M-V": {"on_each_member's_sign": {"agree": 7, "disagree": 0}, "on_each_pair's_order": {"agree": 19, "disagree": 1, "too_close_to_tell": 1}, "mean_difference": 0.543, "mean_absolute_difference_as_percent_of_the_mean_size": 4.5, "mean_absolute_difference_in_changes_between_members_as_percent_of_their_mean_size": 10.4}}}]}